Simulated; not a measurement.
{"formula": "Bi2Ge2Se5", "space_group": "P-3m1", "property": "electric field gradients and quadrupole couplings", "method": {"name": "r²SCAN+rVV10", "program": "dft", "known_error": "In our tests on 74 crystals, 83 quadrupole couplings of various elements lay typically 10% from the measured ones, and within 25% four times in five, though small ones can be far off."}, "notes": ["The gradients are for atoms at rest. Vzz is the tensor's principal value of largest size. A coupling is the size of eQVzz/h, for the isotope's tabulated quadrupole moment Q (Stone, IAEA, INDC(NDS)-0833, 2021, and for Bi arXiv:2503.19488). A site's number counts its element's sites in the structure's order. The gradients are calculated with harder PAW data than usual, which can change the gradients at elements other than Bi by about a tenth.", "Spin–orbit coupling is left out, which can move the gradients at and beside Bi. In our tests it moved some heavy elements' by next to nothing, and Bi's in Bi₂Se₃ by over half.", "The remaining notes are on the crystal's structure and ground state.", "The ground state's two gaps alone don't show whether spin–orbit coupling has inverted the bands.", "Without spin–orbit coupling, the gap in r²SCAN+rVV10 of a compound of Pb, Bi or Po can be far wider than the real one, as it is in PbTe and Bi₂Te₃.", "With spin–orbit coupling a gap in r²SCAN+rVV10 is usually too narrow, unless the bands are inverted, so it needn't be nearer the real one than the gap without."], "values": {"sites": {"Bi": {"Vzz_1e21_V_per_m2": -0.158, "asymmetry": 0.0, "Vzz_axis": "along c", "isotope": "209Bi", "quadrupole_coupling_size_MHz": 1.61, "highest_NQR_line_MHz": 0.269}, "Ge": {"Vzz_1e21_V_per_m2": 0.165, "asymmetry": 0.0, "isotope": "73Ge", "quadrupole_coupling_size_MHz": 0.781, "highest_NQR_line_MHz": 0.13}, "Se1": {"Vzz_1e21_V_per_m2": -2.2, "asymmetry": 0.0}, "Se2": {"Vzz_1e21_V_per_m2": -1.26, "asymmetry": 0.0}, "Se3": {"Vzz_1e21_V_per_m2": 3.68, "asymmetry": 0.0}}}, "structure": {"cell": {"a": 4.061, "c": 16.313}, "sites": [["Bi", "2c", 0, 0, 0.3151], ["Ge", "2d", "1/3", "2/3", 0.0974], ["Se", "1a", 0, 0, 0], ["Se", "2d", "1/3", "2/3", 0.4128], ["Se", "2d", "1/3", "2/3", 0.8072]], "relaxed_in": "r²SCAN+rVV10", "starting_structure": "a calculated one, made by putting other elements into a structure from the Materials Project or the Crystallography Open Database and relaxing it with the learned potential PET-OMat"}, "ground_state": {"method": "r²SCAN+rVV10", "program": "dft", "energy_above_hull_meV_per_atom": 41, "magnetic_order": "none"}, "notes_on_the_results": {"notes": ["By Löwdin's projections, Bi's p orbital along the axis of Vzz holds 0.79 electrons, and the two across it 0.79 each on average. These counts move charge from anions to cations, so they compare only between sites with like neighbours, and to about 0.03 electron. In our tests an imbalance of under 0.2 electron followed the gradient poorly."]}, "run_times": {"this_property": ["r²SCAN+rVV10 single point with electric field gradients (9 atoms, 225 k-points, 800 eV cutoff): 53 s on 4 vCPUs (AMD EPYC).", "r²SCAN+rVV10 single point (9 atoms, 225 k-points): 24 s on 4 vCPUs (AMD EPYC).", "Together these used 5.1 vCPU-minutes."]}}